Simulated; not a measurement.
{"material": "amorphous SiO₂/largely crystalline HfO₂ with an oxide layer of 50% Ca and 50% Y", "family": "dipole layers between amorphous silica and largely crystalline hafnia", "design": {"dopant": "Ca", "codopant": "Y", "share": 50}, "added_cations_1e14_per_cm2": {"Ca": 3.63, "Y": 3.63}, "method": "Learned potentials made this structure. NEP89 quenched the two films, and PET-MAD relaxed them, and then, with every mass set to 25 u, melted the middle of the stack at 5000 K, held it at 3200 K for 4.5 ps, cooled it to 1400 K in 9 ps and then to 100 K, and relaxed it. r²SCAN at 500 eV (PAW, Γ point, dipole correction) then relaxed it for up to 12 steps, towards 0.12 eV/Å. Atoms tagged 0 stayed where the potentials put them, and those tagged 2 moved as one body. The undoped stacks' and crystalline oxides' values were calculated beforehand in the DFT code, with the same PAW files. A threshold shift is the vacuum step of a blank, which is the same stack with a layer of HfO₂, less this stack's.", "check_against_measurements": "This method missed its check: for six elements, differences between mean shifts were 0.32 V off, where 0.25 was allowed and predicting no change gives 0.44. That supports a large change's direction, and not its size. The other quantities are unchecked. No measured shift was compared for Ca. Measured with Y alone, in other stacks: −0.14 V for 0.1 nm of its oxide, and −0.22 V for 0.7 nm (Zheng et al., IEEE Transactions on Electron Devices, 2022).", "limits": "There is no silicon channel, gate metal or fixed charge, and the layer was put at the interface by hand. The potentials have no explicit long-range electrostatics. PET-MAD's energies favour large dipoles more than r²SCAN's do, so it probably exaggerates differences between layers. The slab's free faces can set its gap. The melt's height is fixed by an assumed volume for each oxide, which the added thickness mostly repeats.", "note": "This is one small glass. Its step scatters from glass to glass by 0.6 to 1.2 V, depending on the layer, so only the mean of many is a prediction. A state's shares are as the DFT code divides it among the atoms, and another division would give other shares.", "zero_of_the_shifts": "The blank only adds HfO₂ to HfO₂, which should shift nothing, yet its vacuum step lies 0.26 ± 0.05 V from that of the stack with no layer, for an unknown cause. So the zero of these shifts is unsure by about that much, and those from the blank were mostly more negative than the measured ones.", "threshold_shift_of_all_cells_V": {"mean": -0.735, "standard_error": 0.08, "cells": 128, "mean_from_the_stack_with_no_layer": -0.47}, "r2SCAN": {"vacuum_step_hafnia_less_silica_eV": -0.48, "slab_gap_eV": 4.288, "highest_filled_state_shares": {"O": 0.94, "Si": 0.0, "Hf": 0.04, "Y": 0.0, "Ca": 0.01}, "lowest_empty_state_shares": {"O": 0.51, "Si": 0.05, "Hf": 0.32, "Y": 0.07, "Ca": 0.04}, "threshold_shift_V": -0.948, "largest_force_left_eV_per_angstrom": 1.131, "dopants": {"Ca": {"effective_coordination_number": 4.93, "oxygen_bond_angstrom": 2.363, "share_of_its_oxygens_on_Si": 0.39, "share_of_its_oxygens_on_Hf": 0.78}, "Y": {"effective_coordination_number": 5.31, "oxygen_bond_angstrom": 2.229, "share_of_its_oxygens_on_Si": 0.42, "share_of_its_oxygens_on_Hf": 0.84}}, "Si_O_Si_bridges": 42, "oxygens_on_one_Si": 12, "O_O_bonds": 0}, "structure_from_the_learned_potentials": {"cell_angstrom": [10.5, 10.5, 29.0], "elements": "O Si Si Si O O O Si O O O Si Si O Si O Si Si Si O Si O O Si O O O Si Si O O O O O Si O O Si O O Si O O O O Si O O Si O O O O Si O Si O O O Si Si O O Si O O O O O O O O O O O O O O O Hf O O O Hf O O O Hf O O Hf O Hf O O O O Hf O O O Hf O O Hf O O Hf Hf Hf O O O Hf O Hf O O O O O Hf Hf Hf Hf O O O Hf Hf O O Hf O O O Hf Hf Hf O Hf O O O O Y O O O O O O Ca Y O O Ca Ca Y O Y Ca", "tags": "001111000001101110010001101001100011101001111100110101001111100011011110122121111112121212212111211222211221211221212212121221111222122211212221111111111111111111", "positions_angstrom": [[3.377, 3.662, 6.011], [4.443, 4.417, 6.995], [7.866, 5.731, 9.65], [0.873, 1.416, 13.378], [6.704, 6.353, 14.473], [0.899, 6.404, 12.032], [4.053, 10.207, 8.46], [3.452, 9.07, 7.457], [10.32, 10.194, 5.825], [0.429, 7.787, 7.108], [9.6, 4.135, 7.323], [5.403, 5.312, 14.632], [4.856, 9.923, 9.909], [0.727, 4.237, 5.368], [7.184, 2.839, 13.864], [0.858, 2.684, 12.257], [10.363, 7.256, 11.124], [1.226, 7.245, 8.457], [0.24, 4.218, 8.441], [6.656, 1.372, 14.441], [5.361, 7.169, 6.94], [0.87, 9.965, 8.28], [9.397, 2.346, 5.334], [9.046, 9.77, 12.79], [0.92, 1.312, 10.02], [4.699, 8.564, 6.553], [7.193, 1.714, 9.938], [9.644, 3.925, 5.736], [10.428, 0.563, 8.955], [4.568, 8.35, 10.526], [9.107, 10.441, 9.625], [4.219, 6.012, 6.872], [7.773, 5.666, 7.967], [6.551, 6.678, 5.948], [1.17, 2.772, 10.662], [5.245, 3.483, 10.783], [0.021, 3.7, 9.953], [0.819, 9.331, 6.78], [4.517, 0.454, 11.061], [2.749, 7.837, 8.295], [1.814, 3.294, 6.214], [9.207, 6.375, 10.301], [0.826, 2.281, 14.766], [2.192, 0.507, 13.258], [9.439, 6.288, 14.23], [5.283, 6.998, 9.935], [6.019, 4.172, 6.603], [0.948, 5.666, 8.553], [7.643, 0.196, 10.274], [6.467, 9.819, 9.601], [9.992, 1.498, 7.702], [9.707, 8.486, 12.014], [1.41, 1.772, 5.804], [3.996, 4.216, 10.082], [2.364, 9.515, 6.329], [7.235, 5.285, 6.458], [5.935, 3.829, 14.222], [2.618, 3.528, 10.601], [0.724, 7.875, 9.876], [6.813, 3.05, 10.747], [8.174, 6.209, 15.191], [4.112, 3.984, 8.52], [5.928, 7.349, 8.468], [10.37, 1.303, 6.12], [6.673, 6.442, 10.541], [10.096, 0.5, 12.98], [1.483, 3.366, 7.812], [7.806, 10.316, 11.852], [1.163, 4.431, 16.232], [7.75, 4.186, 10.112], [4.123, 5.857, 10.286], [8.346, 4.826, 5.341], [8.627, 6.706, 19.908], [3.242, 5.298, 21.848], [10.241, 0.047, 21.845], [9.298, 9.312, 18.884], [6.741, 7.825, 21.658], [4.862, 3.786, 19.674], [3.12, 1.297, 17.92], [3.263, 7.87, 19.535], [9.733, 4.306, 18.39], [1.604, 3.995, 19.679], [0.684, 2.234, 17.665], [10.242, 3.824, 23.234], [3.181, 6.527, 17.977], [8.49, 2.53, 23.605], [6.987, 4.372, 18.551], [1.491, 1.16, 22.128], [3.505, 1.392, 15.258], [4.99, 7.782, 23.614], [3.242, 3.822, 23.231], [4.779, 9.175, 19.256], [4.993, 1.159, 22.128], [9.04, 1.073, 16.661], [1.531, 6.567, 20.034], [6.279, 1.608, 17.72], [3.24, 2.571, 21.645], [7.646, 0.169, 15.762], [4.939, 1.287, 19.947], [1.495, 4.97, 23.665], [3.241, 0.044, 21.842], [8.491, 6.416, 22.145], [1.491, 2.53, 23.599], [8.687, 3.217, 14.228], [2.682, 9.786, 15.164], [8.492, 10.227, 23.662], [10.242, 5.3, 21.852], [5.028, 5.334, 18.343], [10.24, 9.079, 23.241], [10.396, 2.851, 19.607], [6.502, 9.653, 16.97], [4.991, 2.529, 23.6], [10.234, 2.575, 21.647], [8.302, 5.876, 18.024], [4.992, 4.969, 23.664], [10.395, 7.825, 19.551], [10.232, 7.826, 21.659], [8.489, 7.784, 23.62], [0.97, 9.919, 16.153], [6.74, 2.573, 21.646], [0.01, 6.739, 17.795], [8.491, 1.163, 22.131], [6.613, 2.585, 19.41], [4.994, 6.411, 22.142], [6.743, 3.822, 23.233], [8.549, 1.874, 19.86], [1.36, 1.392, 20.02], [8.224, 4.891, 16.168], [4.841, 0.163, 17.938], [3.242, 9.078, 23.237], [6.743, 5.298, 21.85], [1.493, 10.225, 23.659], [1.528, 5.305, 18.091], [4.99, 10.225, 23.66], [1.489, 7.783, 23.612], [8.493, 4.971, 23.666], [2.324, 2.574, 16.401], [3.202, 2.627, 19.511], [6.742, 9.077, 23.24], [3.235, 3.871, 17.713], [1.492, 6.412, 22.142], [6.742, 0.045, 21.845], [3.239, 7.823, 21.657], [6.448, 6.81, 18.057], [8.305, 7.355, 16.343], [0.427, 0.078, 18.1], [1.953, 8.041, 14.437], [4.765, 6.493, 20.034], [4.251, 9.289, 13.736], [7.122, 2.669, 12.262], [5.018, 5.428, 16.19], [1.576, 9.009, 19.155], [7.011, 8.537, 19.464], [3.127, 7.493, 12.807], [3.885, 9.352, 16.654], [8.514, 9.475, 14.307], [5.549, 7.8, 16.181], [0.144, 4.681, 13.42], [9.651, 3.171, 16.271], [4.266, 5.915, 13.658], [4.503, 0.82, 13.194], [10.47, 7.926, 15.584]]}, "structure_after_r2SCAN": {"cell_angstrom": [10.5, 10.5, 29.0], "elements": "O Si Si Si O O O Si O O O Si Si O Si O Si Si Si O Si O O Si O O O Si Si O O O O O Si O O Si O O Si O O O O Si O O Si O O O O Si O Si O O O Si Si O O Si O O O O O O O O O O O O O O O Hf O O O Hf O O O Hf O O Hf O Hf O O O O Hf O O O Hf O O Hf O O Hf Hf Hf O O O Hf O Hf O O O O O Hf Hf Hf Hf O O O Hf Hf O O Hf O O O Hf Hf Hf O Hf O O O O Y O O O O O O Ca Y O O Ca Ca Y O Y Ca", "tags": "001111000001101110010001101001100011101001111100110101001111100011011110122121111112121212212111211222211221211221212212121221111222122211212221111111111111111111", "positions_angstrom": [[3.377, 3.662, 6.011], [4.443, 4.417, 6.995], [7.851, 5.68, 9.65], [0.722, 1.212, 13.196], [6.596, 5.686, 13.978], [0.944, 6.341, 11.869], [4.053, 10.207, 8.46], [3.452, 9.07, 7.457], [10.32, 10.194, 5.825], [0.429, 7.787, 7.108], [9.6, 4.135, 7.323], [5.161, 4.906, 14.359], [4.892, 9.904, 9.849], [0.727, 4.237, 5.368], [6.663, 2.258, 13.835], [0.903, 2.614, 12.261], [10.337, 7.207, 11.078], [1.226, 7.245, 8.457], [0.24, 4.218, 8.441], [6.048, 0.765, 14.138], [5.361, 7.169, 6.94], [0.87, 9.965, 8.28], [9.397, 2.346, 5.334], [8.909, 9.679, 12.718], [0.923, 1.323, 10.001], [4.699, 8.564, 6.553], [7.166, 1.684, 9.914], [9.644, 3.925, 5.736], [10.428, 0.563, 8.955], [4.59, 8.347, 10.491], [9.102, 10.432, 9.6], [4.219, 6.012, 6.872], [7.773, 5.666, 7.967], [6.551, 6.678, 5.948], [1.151, 2.781, 10.665], [5.228, 3.482, 10.784], [0.002, 3.692, 9.944], [0.819, 9.331, 6.78], [4.552, 0.46, 10.956], [2.749, 7.837, 8.295], [1.814, 3.294, 6.214], [9.2, 6.336, 10.244], [0.652, 1.925, 14.646], [1.907, 0.128, 13.078], [9.389, 5.788, 13.897], [5.299, 6.989, 9.923], [6.019, 4.172, 6.603], [0.948, 5.666, 8.553], [7.614, 0.156, 10.203], [6.474, 9.796, 9.451], [9.992, 1.498, 7.702], [9.655, 8.367, 12.03], [1.41, 1.772, 5.804], [3.985, 4.212, 10.086], [2.364, 9.515, 6.329], [7.235, 5.285, 6.458], [5.441, 3.292, 14.166], [2.589, 3.563, 10.594], [0.684, 7.886, 9.848], [6.78, 2.995, 10.764], [8.059, 5.708, 14.768], [4.112, 3.984, 8.52], [5.928, 7.349, 8.468], [10.37, 1.303, 6.12], [6.668, 6.416, 10.54], [9.88, 0.484, 12.709], [1.483, 3.366, 7.812], [7.676, 10.134, 11.738], [1.134, 4.174, 15.912], [7.714, 4.147, 10.133], [4.114, 5.868, 10.287], [8.346, 4.826, 5.341], [8.493, 6.353, 19.587], [3.106, 4.982, 21.544], [10.105, -0.269, 21.541], [9.13, 8.985, 18.642], [6.604, 7.509, 21.354], [4.764, 3.491, 19.395], [3.034, 0.976, 17.672], [3.108, 7.578, 19.236], [9.653, 4.016, 18.088], [1.49, 3.697, 19.407], [0.656, 1.968, 17.431], [10.106, 3.508, 22.93], [3.031, 6.218, 17.701], [8.354, 2.214, 23.301], [6.868, 4.048, 18.21], [1.355, 0.845, 21.824], [3.278, 0.946, 15.058], [4.854, 7.467, 23.309], [3.106, 3.507, 22.927], [4.623, 8.886, 19.015], [4.857, 0.844, 21.824], [8.951, 0.818, 16.751], [1.378, 6.248, 19.719], [6.176, 1.321, 17.3], [3.104, 2.256, 21.34], [7.433, 0.247, 15.772], [4.879, 0.986, 19.61], [1.359, 4.654, 23.361], [3.105, -0.271, 21.538], [8.355, 6.1, 21.841], [1.354, 2.214, 23.294], [8.009, 2.176, 14.676], [2.49, 9.318, 14.997], [8.356, 9.911, 23.358], [10.106, 4.984, 21.548], [4.894, 5.051, 18.065], [10.104, 8.764, 22.936], [10.289, 2.561, 19.33], [6.445, 9.369, 16.767], [4.855, 2.213, 23.296], [10.098, 2.259, 21.343], [8.163, 5.558, 17.682], [4.856, 4.653, 23.359], [10.238, 7.498, 19.244], [10.096, 7.511, 21.355], [8.352, 7.468, 23.316], [0.765, 9.616, 15.892], [6.604, 2.257, 21.341], [-0.19, 6.448, 17.447], [8.355, 0.847, 21.826], [6.499, 2.295, 19.127], [4.857, 6.096, 21.837], [6.607, 3.506, 22.929], [8.407, 1.608, 19.591], [1.236, 1.088, 19.734], [8.146, 4.501, 15.849], [4.73, -0.194, 17.653], [3.105, 8.762, 22.933], [6.607, 4.982, 21.546], [1.356, 9.909, 23.355], [1.384, 5.019, 17.81], [4.854, 9.909, 23.356], [1.352, 7.468, 23.308], [8.357, 4.655, 23.362], [2.236, 2.24, 16.179], [3.084, 2.335, 19.226], [6.605, 8.762, 22.935], [3.131, 3.576, 17.459], [1.355, 6.097, 21.838], [6.606, -0.271, 21.541], [3.103, 7.507, 21.352], [6.344, 6.51, 17.76], [8.025, 6.942, 15.835], [0.254, -0.218, 17.873], [1.796, 7.527, 14.308], [4.636, 6.197, 19.727], [3.981, 8.902, 13.477], [7.064, 2.547, 12.27], [4.905, 5.234, 15.906], [1.425, 8.675, 18.847], [6.871, 8.209, 19.19], [2.992, 7.206, 12.532], [3.786, 8.948, 16.417], [8.442, 9.408, 14.238], [5.67, 7.531, 15.831], [0.929, 4.953, 13.697], [9.587, 2.834, 16.062], [3.962, 5.458, 13.406], [4.184, 0.494, 13.055], [10.057, 7.825, 15.218]]}, "run_times": ["melt and quench of 2 cells with the learned potential PET-MAD, 64 runs (162 atoms): 2,284 to 5,014 s each on 4 vCPUs (AMD EPYC, Intel Xeon).", "r²SCAN relaxation, 128 runs (162 atoms): 101 to 951 s each on 16 vCPUs (AMD EPYC, Intel Xeon).", "HSE06 single point, 4 runs (162 atoms): 421 to 576 s each on 16 vCPUs (AMD EPYC)."]}